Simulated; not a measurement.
{"formula": "Th2IrBr2", "space_group": "R-3m", "property": "electric field gradients and quadrupole couplings", "method": {"name": "r²SCAN+rVV10", "program": "dft", "known_error": "These runs use's own PAW data, which differ from the ground state's."}, "notes": ["The gradients are for atoms at rest. Vzz is the tensor's principal value of largest size. A coupling is the size of eQVzz/h, for the isotope's tabulated quadrupole moment Q (Stone, IAEA, INDC(NDS)-0833, 2021).", "Spin–orbit coupling is left out, which can move the gradients at and beside Th and Ir. In our tests it moved some heavy elements' by next to nothing, and Bi's in Bi₂Se₃ by over half.", "We haven't compared a gradient at Th with measurement, so the known error doesn't cover it."], "caution": "Some of these results are doubtful; see the notes after them.", "structure": {"cell": {"a": 4.127, "c": 30.873}, "sites": [["Th", "6c", 0, 0, 0.384], ["Ir", "3a", 0, 0, 0], ["Br", "6c", 0, 0, 0.2159]], "relaxed_in": "r²SCAN+rVV10", "starting_structure": "a calculated one from the Alexandria database"}, "values": {"sites": {"Th": {"Vzz_1e21_V_per_m2": -11.2, "asymmetry": 0.0, "isotope": "229Th", "quadrupole_coupling_size_MHz": 843, "highest_NQR_line_MHz": 253}, "Ir": {"Vzz_1e21_V_per_m2": -19.0, "asymmetry": 0.0, "Vzz_axis": "along c", "isotope": "191Ir", "quadrupole_coupling_size_MHz": 375, "highest_NQR_line_MHz": 188}, "Br": {"Vzz_1e21_V_per_m2": -0.6, "asymmetry": 0.0, "isotope": "79Br", "quadrupole_coupling_size_MHz": 4.46, "highest_NQR_line_MHz": 2.23}}}, "ground_state": {"method": "r²SCAN+rVV10", "program": "dft", "energy_above_hull_meV_per_atom": 0, "magnetic_order": "none"}, "notes_on_the_results": {"notes": ["By Löwdin's projections in the DFT code, Ir's d orbitals hold 7.94 electrons, and dxy + dx²−y² − (dxz + dyz)/2 − dz² is −0.02, with z along the axis of Vzz. These counts move charge from anions to cations, so they compare only between sites with like neighbours, and to about 0.03 electron. A positive imbalance makes Vzz more positive, but uneven p orbitals, which aren't counted, often outweigh it.", "The gradient at Ir is less sure than the known error says.", "At Th and Br, a coarser mesh of k-points may change the gradient by up to a quarter, or by 0.04 × 10²¹ V/m² where it is small."]}, "run_times": {"this_property": ["r²SCAN+rVV10 single point with electric field gradients (5 atoms, 3,267 k-points): 1.7 min on 4 vCPUs (Intel Xeon).", "r²SCAN+rVV10 single point with electric field gradients on a coarser k-mesh as a check (5 atoms, 1,600 k-points): 22 s on 4 vCPUs (Intel Xeon).", "r²SCAN+rVV10 single point (5 atoms, 722 k-points, spin-polarised): 33 s on 16 vCPUs (Intel Xeon).", "Together these used 17 vCPU-minutes."]}}